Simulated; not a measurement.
{"formula": "BaIn6Bi4", "space_group": "P-6m2", "property": "Bader charges", "method": {"name": "r²SCAN+rVV10, with Bader's analysis of the density", "program": "our DFT code", "known_error": "In our tests on over 100 crystals, our DFT code's and VASP's mean charges of an element differed by 0.01 e in the median, and by about 0.3 e at most, in perchlorates, where our DFT code's match a calculation with all the electrons."}, "notes": ["Sites are numbered by element in the order of the structure's list, and are given only where an element's atoms differ by 0.05 e or more.", "A Bader charge is not an oxidation state: in a salt it's usually smaller, and in an alloy it also counts how the atoms share the space.", "Our own script averages the atoms' charges, and gives any maximum of the density on a bond between two like atoms of a non-metal or metalloid to those atoms.", "Electrons between the atoms, as in an electride, count as an atom's unless the density has a maximum there.", "The values leave out spin–orbit coupling."], "structure": {"cell": {"a": 9.245, "c": 4.793}, "sites": [["Ba", "1a", 0, 0, 0], ["In", "3j", 0.5437, 0.4563, 0], ["In", "3k", 0.2006, 0.7994, 0.5], ["Bi", "1c", "1/3", "2/3", 0], ["Bi", "3k", 0.817, 0.183, 0.5]], "relaxed_in": "r²SCAN+rVV10", "starting_structure": "a calculated one from the Alexandria database"}, "values": {"mean_charges_e": {"Ba": 1.29, "In": 0.17, "Bi": -0.57}, "charges_of_unlike_sites_e": {"In1": 0.23, "In2": 0.11, "Bi1": -0.38, "Bi2": -0.64}, "mean_basin_volumes_Å3": {"Ba": 31.9, "In": 28.8, "Bi": 37.5}}, "ground_state": {"method": "r²SCAN+rVV10", "program": "our DFT code", "energy_above_hull_meV_per_atom": 107, "magnetic_order": "none"}, "run_times": {"this_property": ["Our DFT code, r²SCAN+rVV10 single point with Bader charges (11 atoms, 297 k-points): 54 s on 4 vCPUs (Intel Xeon)."]}}